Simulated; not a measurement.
{"formula": "CaMg9Zn3", "space_group": "C2/m", "property": "relaxed structure and formation energy", "method": {"name": "r²SCAN", "program": "dft", "known_error": "On alloys and other crystals with few anions or none in our tests, it missed measured formation enthalpies by 0.05 eV per atom and volumes by 1.5% on average. Its competing phases and elements may have used any of our builds. Put on one zero, their energies agreed within 0.13 meV per atom in nine of ten, but about one magnetic run in fifty ended in another state."}, "notes": ["A learned potential took the relaxation's first steps, and DFT finished it. No distortion of lower symmetry was looked for, except any that an order of spins or orbitals brings, so the crystal may be unstable against one.", "The hull is built from a list of measured and predicted phases of these elements, in the same method. Most of those were relaxed by a learned potential and then loosely by DFT, which in a few left the potential's cell as it was.", "The states at the Fermi level are averaged over about 0.1 eV.", "A label such as Mg1 counts that element's sites, in the structure's order.", "The formation energy is relative to fcc Ca, hcp Mg and hcp Zn.", "Our list of phases has no other structure of this formula, so none was compared."], "structure": {"cell": {"a": 5.57, "b": 14.1, "c": 7.484, "beta": 110.39}, "sites": [["Ca", "2a", 0, 0, 0], ["Mg", "2c", 0, 0, 0.5], ["Mg", "8j", 0.0967, 0.3904, 0.2115], ["Mg", "8j", 0.167, 0.1783, 0.3414], ["Zn", "2d", 0, 0.5, 0.5], ["Zn", "4e", 0.25, 0.25, 0]], "relaxed_in": "r²SCAN", "before_relaxation": {"source": "a calculated one from the Alexandria database", "space_group": "C2/m", "cell": {"a": 5.686, "b": 14.087, "c": 7.538, "beta": 111.22}, "sites": [["Ca", "2a", 0, 0, 0], ["Mg", "2c", 0, 0, 0.5], ["Mg", "8j", 0.0973, 0.3898, 0.2116], ["Mg", "8j", 0.1689, 0.1784, 0.3408], ["Zn", "2d", 0, 0.5, 0.5], ["Zn", "4e", 0.25, 0.25, 0]]}}, "values": {"formation_energy_eV_per_atom": -0.09, "energy_above_hull_meV_per_atom": 8, "cohesive_energy_eV_per_atom": 1.77, "band_gap_eV": 0.0, "states_at_fermi_level_per_eV_per_atom": 0.35, "unenhanced_sommerfeld_coefficient_mJ_per_K2_per_mol_of_atoms": 0.82, "density_g_per_cm3": 2.74, "volume_Å3_per_atom": 21.19, "magnetic_order": "none", "dimensions_of_bonding": 3, "is_polar": false, "nearest_neighbours_Å": {"Mg–Zn": 2.78, "Zn–Zn": 2.78, "Ca–Mg": 3.47}, "neighbours": {"Ca": "14 Mg at 3.47 to 3.74 Å and 6 Zn (4 at 3.79 and 2 at 3.81 Å)", "Mg1": "2 Zn at 2.78 Å, 8 Mg (4 at 2.95 and 4 at 3.06 Å) and 2 Ca at 3.74 Å [icosahedron]", "Mg2": "3 Zn (1 at 2.83, 1 at 2.84 and 1 at 2.85 Å), 7 Mg at 2.95 to 3.29 Å and 2 Ca at 3.50 and 3.52 Å [distorted icosahedron]", "Mg3": "3 Zn (1 at 2.93, 1 at 2.97 and 1 at 3.10 Å), 10 Mg at 3.01 to 3.64 Å and 1 Ca at 3.47 Å", "Zn1": "10 Mg (2 at 2.78, 4 at 2.85 and 4 at 3.10 Å) and 2 Ca at 3.81 Å [icosahedron]", "Zn2": "2 Zn at 2.78 Å, 8 Mg at 2.83 to 2.97 Å and 2 Ca at 3.79 Å [icosahedron]"}, "lowest_mixture_of_other_formulas": [{"formula": "Mg", "share_of_atoms": 0.577}, {"formula": "CaMgZn5", "space_group": "Pnma", "share_of_atoms": 0.269, "formation_energy_eV_per_atom": -0.263, "structure_is_from": "Alexandria"}, {"formula": "CaMg2Zn", "space_group": "Cmcm", "share_of_atoms": 0.154, "formation_energy_eV_per_atom": -0.175, "structure_is_from": "OQMD"}], "energy_above_that_mixture_meV_per_atom": 8}, "notes_on_the_results": {"notes": ["The relaxed crystal is itself among the listed phases, one from Alexandria.", "No moments survive from a start with parallel spins."]}, "run_times": {"relaxation_and_ground_state": ["The learned potential PET-MAD, first guess at the structure, which DFT may not use (13 atoms): 12 s on 4 vCPUs (AMD EPYC).", "r²SCAN single point, 2 runs (13 atoms): 17 s (160 k-points, light settings) and 21 s (45 k-points, spin-polarised) on 4 vCPUs (AMD EPYC).", "r²SCAN single point, 2 runs (13 atoms): 11 s (160 k-points, spin-polarised, light settings) and 14 s (375 k-points) on 16 vCPUs (AMD EPYC).", "r²SCAN relaxation, 2 runs (13 atoms, 4 steps): 13 s (160 k-points) and 22 s (375 k-points) on 16 vCPUs (AMD EPYC).", "r²SCAN single point with band energies (13 atoms, 192 k-points, bands at 243 k-points): 19 s on 16 vCPUs (AMD EPYC).", "Together these used 24 vCPU-minutes."]}}